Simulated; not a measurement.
{"formula": "CuIn2GeO6", "space_group": "P1", "property": "magnetic ordering temperature, exchange couplings and magnons", "method": {"name": "r²SCAN+U (U = 3 eV on Cu) fit to collinear orders' energies, with a classical Monte Carlo", "program": "The DFT code and UppASD 6.0.2", "known_error": "Our tests had too few crystals with such spins to give its error."}, "notes": ["The couplings are from the energies of collinear orders, with the relaxed crystal held. 40 runs were made, in cells of up to 40 atoms. The k-meshes have 24 to 60 points.", "The magnons are from linear spin-wave theory without anisotropy.", "Without a U, this fit gave KCuF₃ five times its measured temperature, so with spins on Cu its temperatures may be far too high.", "The Curie–Weiss temperature is much rougher than an ordering temperature, and can have the wrong sign where couplings compete.", "A coupling's neighbours are the number of such pairs that an atom of its first site has, on average.", "With the same couplings, quantum spins S would have mean-field and Curie–Weiss temperatures (S + 1)/S times as large as these classical ones.", "With a U the couplings and magnons may still be too strong. Classical spins order too low, which can hide that in the temperature.", "The remaining notes are on the crystal's structure and ground state.", "In our tests on ten oxides and oxychlorides of divalent Cu, the gap in r²SCAN with a U missed measured ones by 0.4 eV on average, and was from 1.0 too narrow to 0.4 too wide.", "r²SCAN+U can choose the wrong magnetic order, or give one to a crystal that really has none."], "structure": {"cell": {"a": 5.149, "b": 5.296, "c": 5.415, "alpha": 62.66, "beta": 89.82, "gamma": 61.66}, "sites": [["Cu", "1a", 0, 0, 0], ["In", "1a", 0.2155, 0.5556, 0.6475], ["In", "1a", 0.7306, 0.5435, 0.1621], ["Ge", "1a", 0.5088, 0.9765, 0.5246], ["O", "1a", 0.1525, 0.0699, 0.3098], ["O", "1a", 0.2992, 0.0693, 0.8022], ["O", "1a", 0.4226, 0.4089, 0.3389], ["O", "1a", 0.6125, 0.527, 0.7816], ["O", "1a", 0.7796, 0.8286, 0.3127], ["O", "1a", 0.8833, 0.8161, 0.8081]], "relaxed_in": "r²SCAN+U (U = 3 eV on Cu)", "starting_structure": "a calculated one from the Alexandria database"}, "values": {"neel_temperature_K": 3.7, "mean_field_temperature_K": 4.8, "curie_weiss_temperature_K": -0.59, "model_keeps_the_order": true, "magnon_bandwidth_meV": 3.2, "fastest_magnon_speed_km_per_s": 1.2, "slowest_magnon_speed_km_per_s": 0.53, "mean_spins_with_what_they_induce_μB": {"Cu": 1.0}, "chief_couplings": [{"pair": "Cu–Cu", "distance_Å": 5.15, "neighbours": 2, "spins": "parallel", "J_meV": 0.07}, {"pair": "Cu–Cu", "distance_Å": 5.3, "neighbours": 2, "spins": "opposed", "J_meV": 0.03}, {"pair": "Cu–Cu", "distance_Å": 5.41, "neighbours": 2, "spins": "opposed", "J_meV": -0.27}, {"pair": "Cu–Cu", "distance_Å": 5.57, "neighbours": 2, "spins": "parallel", "J_meV": 0.13}, {"pair": "Cu–Cu", "distance_Å": 5.64, "neighbours": 2, "spins": "parallel", "J_meV": 0.09}, {"pair": "Cu–Cu", "distance_Å": 7.46, "neighbours": 2, "spins": "opposed", "J_meV": -0.02}, {"pair": "Cu–Cu", "distance_Å": 8.97, "neighbours": 2, "spins": "opposed", "J_meV": -0.09}, {"pair": "Cu–Cu", "distance_Å": 9.17, "neighbours": 2, "spins": "parallel", "J_meV": -0.01}]}, "ground_state": {"method": "r²SCAN+U", "program": "dft", "energy_above_hull_meV_per_atom": 66, "magnetic_order": "antiferromagnetic"}, "notes_on_the_results": {"notes": ["They are fitted to E = −Σ J e·e over pairs of unit vectors, so a positive J favours parallel spins. There are 16 couplings, out to 9.3 Å, which take in those of longer bonds. Of the couplings, 8 are too small to tell from none, and taken as none. The fit misses the energies by 0.01 meV per spin, where those energies span 1.1 meV per spin.", "All of one atom's couplings add up to: Cu +1.25 meV. In such a sum each counts as positive where it favours this order. In the model, parallel spins lie 0.70 meV per spin above this order, with the structure held.", "In the model this order is stable against every small turn, so no spiral, canting or other order lies lower."]}, "run_times": {"this_property": ["r²SCAN+U single point, 40 runs (spin-polarised): from 12 s (20 atoms, 48 k-points) to 39 s (40 atoms, 24 k-points) on 16 vCPUs (AMD EPYC), summing to 15 min.", "UppASD, classical Heisenberg Monte Carlo temperature scan with the model's ground state and spin waves (2 spins and 16 couplings per cell, supercells of some thousands of spins): 23 s on 16 vCPUs (AMD EPYC).", "Together these used 4.2 vCPU-hours."]}}